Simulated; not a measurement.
{"formula": "CuGeON", "space_group": "Pmc2_1", "property": "Raman spectrum", "method": {"name": "harmonic modes at Γ, from force constants, Born charges and Raman tensors by perturbation theory in r²SCAN, with Placzek's formula for a powder's areas at 532 nm and 300 K, off resonance", "program": "The DFT code, with our own scripts for the modes, their symmetries and their areas", "known_error": "In our tests on 40 insulators, half of 110 measured Raman lines were met within 1.4%, and nine in ten within 7%; the line of largest area was the one that is measured strongest in 8 of 10 crystals (whose spectra we took from memory), and no efficiency was set against a measured one."}, "notes": ["Strongest means of largest area. Widths aren't calculated, and a narrow line may stand taller.", "Only a few kinds of bond are examined in naming a mode's motion, so it may also stretch others.", "The remaining notes are on the crystal's structure and ground state.", "r²SCAN puts Cu's and Ag's filled d levels too high, so such a compound's gap is typically 0.6 to 1.1 eV too narrow, and can close."], "caution": "Some of these results are doubtful; see the notes after them.", "values": {"lines_allowed_by_symmetry": 21, "strongest_line_cm-1": 444, "strongest_line_percent_of_area": 24, "strongest_line_efficiency_1e-9_per_cm_per_sr": 190, "total_efficiency_1e-9_per_cm_per_sr": 790, "lines": [{"frequency_cm-1": 92, "symmetry": "A1", "area_percent_of_strongest": 15, "kinetic_energy_and_motion": "Cu 74%, Ge 21%"}, {"frequency_cm-1": 110, "symmetry": "A2", "area_percent_of_strongest": 94, "kinetic_energy_and_motion": "Ge 70%, O 18%"}, {"frequency_cm-1": 118, "symmetry": "A2", "area_percent_of_strongest": "<1", "kinetic_energy_and_motion": "Cu 89%"}, {"frequency_cm-1": 147, "symmetry": "A2", "area_percent_of_strongest": "<1", "kinetic_energy_and_motion": "O 76%"}, {"frequency_cm-1": 155, "symmetry": "B1", "area_percent_of_strongest": "<1", "kinetic_energy_and_motion": "Cu 61%, Ge 28%"}, {"frequency_cm-1": 166, "symmetry": "B2", "area_percent_of_strongest": 3, "kinetic_energy_and_motion": "Cu 83%"}, {"frequency_cm-1": 192, "symmetry": "B1", "area_percent_of_strongest": 6, "kinetic_energy_and_motion": "O 82%, Ge 16%"}, {"frequency_cm-1": 194, "symmetry": "A1", "area_percent_of_strongest": 47, "kinetic_energy_and_motion": "Cu 58%, Ge 15%"}, {"frequency_cm-1": 247, "symmetry": "A1", "area_percent_of_strongest": 14, "kinetic_energy_and_motion": "Ge 60%, O 25%"}, {"frequency_cm-1": 278, "symmetry": "B2", "area_percent_of_strongest": 2, "kinetic_energy_and_motion": "Ge 56%, O 23%, Cu 18%"}, {"frequency_cm-1": 314, "symmetry": "B2", "area_percent_of_strongest": 2, "kinetic_energy_and_motion": "Cu 51%, Ge 41%"}, {"frequency_cm-1": 444, "symmetry": "A1", "area_percent_of_strongest": 100, "kinetic_energy_and_motion": "O 55%, Ge 41%"}, {"frequency_cm-1": 520, "symmetry": "B2", "area_percent_of_strongest": 13, "kinetic_energy_and_motion": "O 56%, N 25%, Ge 18%"}, {"frequency_cm-1": 536, "symmetry": "B2", "area_percent_of_strongest": 2, "kinetic_energy_and_motion": "N 68%, Ge 18%"}, {"frequency_cm-1": 569, "symmetry": "A1", "area_percent_of_strongest": "<1", "kinetic_energy_and_motion": "N 77%, Cu 18%"}, {"frequency_cm-1": 710, "symmetry": "A2", "area_percent_of_strongest": 38, "kinetic_energy_and_motion": "N 86%; stretches Ge–N"}, {"frequency_cm-1": 733, "symmetry": "B2", "area_percent_of_strongest": 3, "kinetic_energy_and_motion": "N 84%; stretches Ge–N"}, {"frequency_cm-1": 740, "symmetry": "B1", "area_percent_of_strongest": 4, "kinetic_energy_and_motion": "N 87%; stretches Ge–N"}, {"frequency_cm-1": 764, "symmetry": "A1", "area_percent_of_strongest": 74, "kinetic_energy_and_motion": "N 89%; stretches Ge–N"}, {"frequency_cm-1": 824, "symmetry": "A1", "area_percent_of_strongest": 2, "kinetic_energy_and_motion": "O 86%; stretches Ge–O"}, {"frequency_cm-1": 903, "symmetry": "B2", "area_percent_of_strongest": 1, "kinetic_energy_and_motion": "O 90%; stretches Ge–O"}], "optical_modes_by_where_symmetry_allows_them": {"Raman": "4A2", "Raman and infrared": "7A1 + 3B1 + 7B2"}, "mean_electronic_permittivity": 5.14}, "structure": {"cell": {"a": 3.066, "b": 6.745, "c": 5.1}, "sites": [["Cu", "2a", 0, 0.0112, 0], ["Ge", "2b", 0.5, 0.3512, 0.3187], ["O", "2b", 0.5, 0.4207, 0.6531], ["N", "2a", 0, 0.2054, 0.2626]], "relaxed_in": "r²SCAN", "starting_structure": "a calculated one from the Open Quantum Materials Database"}, "ground_state": {"method": "r²SCAN", "program": "dft", "energy_above_hull_meV_per_atom": 102, "magnetic_order": "none"}, "notes_on_the_results": {"notes": ["The line at 110 cm⁻¹ is 94% as strong as the strongest, so a small error could make them change places.", "In the vibration at 444 cm⁻¹, with the largest move of an atom taken as 0.1 Å, the first-order changes of length include +0.05 to +0.07 Å for Ge–O (1.76 to 1.77 Å long) and −0.03 to −0.01 Å for Cu–N (1.87 to 1.90 Å long, and changing most at 1.87).", "With a least direct gap of only 1.70 eV in r²SCAN, the Raman strengths are rough, and in our test a gap of 1.2 eV gave ZnO the wrong strongest line. They grow fast as a gap narrows, so any error in the gap shows in them, and a laser of 2.33 eV that is near the real gap, or above it, gives other strengths, by resonance.", "Polar modes are given at their transverse frequencies, with only the Raman area that is scattered within about 15 cm⁻¹ of those. Their longitudinal and oblique waves scatter at other frequencies, up to 951 cm⁻¹, and are left out of the lines, the total and the shares.", "A separate calculation of its harmonic spectrum, by frozen waves, found no imaginary mode at its own wavevectors."]}, "run_times": {"this_property": ["r²SCAN DFPT Γ-point phonons, permittivity and Born charges with their ground state (8 atoms, 144 k-points, further k-points of its own for the field's response): 44 s on 16 vCPUs (AMD EPYC).", "r²SCAN DFPT Raman tensors and χ⁽²⁾ with their ground state (8 atoms, 160 k-points, 385-point k-mesh for the density and further k-points of its own for the field's response): 2.1 min on 16 vCPUs (AMD EPYC).", "Together these used 45 vCPU-minutes."]}}